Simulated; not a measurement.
{"formula": "Y2NpO6", "space_group": "P4_2/mnm", "property": "relaxed structure and formation energy", "method": {"name": "r²SCAN+U (U = 1 eV on Np)", "program": "dft", "known_error": "On 18 oxides and halides of Np and Pu in our tests, each left out of the fit of its elements' energies, it missed measured formation enthalpies by 0.04 eV per atom on average, but, partly against estimated enthalpies, it put some halides 0.05 to 0.27 too low."}, "notes": ["A learned potential took the relaxation's first steps, and DFT finished it. No distortion of lower symmetry was looked for, except any that an order of spins or orbitals brings, so the crystal may be unstable against one.", "The values with spin–orbit coupling rest on a further run, with no atom moved and the spins started along c. All the others leave it out.", "The hull is built from a list of measured and predicted phases of these elements, in the same method. Most of those were relaxed by a learned potential and then loosely by DFT, which in a few left the potential's cell as it was.", "The energies of the metals with a U, and of O₂, F₂ and Cl₂, each have a shift that is fitted to measured formation enthalpies.", "A label such as O1 counts that element's sites, in the structure's order.", "The formation energy is relative to hcp Y (ferromagnetic in r²SCAN, unlike the real metal; the moments lower that metal by about 40 meV per Y atom), Np's fitted energy and O₂'s fitted energy.", "Our list of phases has no other structure of this formula, so none was compared.", "The moments on neptunium are the spins alone, without the orbital moment, which opposes the spin and is usually as large or larger. The real moments on neptunium, and their order, may be quite different, or they may vanish.", "Neptunium has no stable isotope, so this crystal is radioactive.", "Its gap is called direct or indirect in the zone of the magnetic cell, which is twice as large as the crystal's primitive cell and folds its bands.", "The formation energy isn't corrected for spin–orbit coupling.", "In our tests on NpO₂ and PuO₂, the gap in r²SCAN+U was 0.9 to 1.4 eV too narrow (against the measured gaps in McCleskey et al., J. Appl. Phys. 113, 013515, 2013).", "With spin–orbit coupling a gap in r²SCAN+U is usually too narrow, so it needn't be nearer the real one than the gap without.", "r²SCAN+U can choose the wrong magnetic order, or give one to a crystal that really has none."], "caution": "Some of these results are doubtful; see the notes after them.", "values": {"formation_energy_eV_per_atom": -3.543, "energy_above_hull_meV_per_atom": 6, "band_gap_eV": 2.79, "gap_is_direct": false, "least_direct_gap_eV": 2.8, "density_g_per_cm3": 6.43, "volume_Å3_per_atom": 14.65, "magnetic_order": "antiferromagnetic", "kind_of_order_is_decided_in_this_method": false, "net_moment_μB_per_formula_unit": 0.0, "band_gap_with_spin_orbit_eV": 2.51, "dimensions_of_bonding": 3, "is_polar": false, "nearest_neighbours_Å": {"Np–O": 2.07, "Y–O": 2.25}, "neighbours": {"Y": "6 O (2 at 2.25 and 4 at 2.28 Å) [YO₆ octahedron, angles 71 to 104°]", "Np": "6 O (4 at 2.07 and 2 at 2.08 Å) [NpO₆ octahedron, angles 79 to 101°]", "O1": "1 Np at 2.08 Å and 2 Y at 2.28 Å", "O2": "1 Np at 2.07 Å and 2 Y at 2.25 and 2.28 Å"}, "shortest_distances_of_other_pairs_Å": {"Y–Y": 3.44, "Y–Np": 3.46}, "lowest_mixture_of_other_formulas": [{"formula": "YNpO4", "space_group": "R-3m", "share_of_atoms": 0.533, "formation_energy_eV_per_atom": -3.625, "structure_is_from": "Alexandria"}, {"formula": "Y6NpO12", "space_group": "R-3", "share_of_atoms": 0.422, "formation_energy_eV_per_atom": -3.826, "structure_is_by_analogy": true}, {"formula": "O2", "share_of_atoms": 0.044}], "energy_above_that_mixture_meV_per_atom": 6}, "structure": {"cell": {"a": 5.046, "c": 10.356}, "sites": [["Y", "4e", 0, 0, 0.3339], ["Np", "2a", 0, 0, 0], ["O", "4f", 0.2908, 0.2908, 0], ["O", "8j", 0.3148, 0.3148, 0.3455]], "relaxed_in": "r²SCAN+U (U = 1 eV on Np)", "before_relaxation": {"source": "a calculated one from the Alexandria database", "space_group": "P4_2/mnm", "cell": {"a": 5.097, "c": 10.409}, "sites": [["Y", "4e", 0, 0, 0.3339], ["Np", "2a", 0, 0, 0], ["O", "4f", 0.2898, 0.2898, 0], ["O", "8j", 0.315, 0.315, 0.3458]]}}, "notes_on_the_results": {"notes": ["The lowest orders that were compared lie within 1 meV per magnetic atom of each other, so in this method the crystal would order only below about 10 K, if at all, unless other pairs of spins couple more strongly.", "Through its 6 O, Y shares edges with 1 Y and 1 Np, and corners with 4 Y (Y–O–Y 122°) and 4 Np. Through its 6 O, Np shares edges with 2 Y, and corners with 8 Y.", "The relaxed crystal is itself among the listed phases, one from Alexandria.", "The magnetic order is undecided, since the lowest states are too close to rank with confidence.", "The gap depends on the order: in r²SCAN+U and on the same k-points, another state, with a net moment of 1.0 μB per formula unit, has a gap that is 0.09 eV narrower.", "Occupations of the f shells' natural orbitals, out of 1 for each spin, with U = 1 eV on Np: Np, majority 1.00, 0.37, 0.36, 0.35, 0.14, 0.13, 0.12 and minority 0.28, 0.26, 0.23, 0.13, 0.12 × 2, 0.01. These 5f orbitals are found without spin–orbit coupling, which would mix them, so the real states are combinations of them.", "The electrons with a U may settle in several states, and this is the lowest that a search found in this cell.", "Its band edges weren't searched for again with spin–orbit coupling, so its gap with that may be too wide."]}, "run_times": {"relaxation_and_ground_state": ["The learned potential PET-OMat, first guess at the structure, which DFT may not use (18 atoms): 10 s on 4 vCPUs (AMD EPYC).", "r²SCAN+U single point, 12 runs: from 15 s (18 atoms, 32 k-points, light settings) to 3.4 min (18 atoms, 144 k-points, spin-polarised) on 4 vCPUs (Intel Xeon), summing to 15 min.", "r²SCAN+U single point, 3 runs (spin-polarised): from 32 s (18 atoms, 75 k-points) to 3.6 min (36 atoms, 72 k-points) on 16 vCPUs (Intel Xeon), summing to 5.1 min.", "r²SCAN+U search for the lowest filling of the orbitals, 2 runs (spin-polarised, light settings): 26 s (18 atoms, 8 k-points) and 56 s (36 atoms, 4 k-points) on 4 vCPUs (Intel Xeon).", "r²SCAN+U relaxation (18 atoms, 75 k-points, spin-polarised, 6 steps): 63 s on 16 vCPUs (Intel Xeon).", "r²SCAN+U single point with band energies, 4 runs (36 atoms, spin-polarised): from 2.1 min (12 k-points, bands at 15 k-points) to 7.2 min (72 k-points, bands at 59 k-points) on 16 vCPUs (Intel Xeon), summing to 17 min.", "r²SCAN+U+SOC single point with band energies (36 atoms, 12 k-points, bands at 15 k-points): 13 min on 16 vCPUs (Intel Xeon).", "Together these used 11 vCPU-hours."]}}